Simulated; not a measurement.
{"formula": "KNiRhS3", "space_group": "P2_1/m", "property": "refractive index and optical absorption", "method": {"name": "r²SCAN by independent particles, moved to HSE06's gap, without excitons, local fields, phonons or spin–orbit coupling", "program": "dft", "known_error": "We have no test on magnets, and in our tests on 54 other crystals with direct gaps over 1.2 eV, it missed the refractive index measured below the gap by 3% on average."}, "notes": ["HSE06 can open a false gap in a magnetic chalcogenide, pnictide or intermetallic compound of V, Cr, Fe, Co or Ni that is really a metal, or make a real gap far too wide: in one of our tests three times the measured one.", "The onsets share the error of HSE06's gap. In our tests on 44 magnetic insulators of 3d metals, HSE06 missed the measured gap, mostly an edge of absorption, by 0.7 eV on average, and was usually too wide.", "Coordinates of k are in the reciprocal axes of the conventional cell.", "The remaining notes are on the crystal's structure and ground state.", "r²SCAN's large moments can open a gap in a chalcogenide or pnictide of Fe, Co or Ni that is really a metal, as FeSe is, though a real gap may also be over twice as wide.", "r²SCAN can choose the wrong magnetic order, or give one to a crystal that really has none."], "caution": "Some of these results are doubtful; see the notes after them.", "values": {"refractive_index_at_long_wavelengths": 2.87, "electronic_permittivity": 8.24, "refractive_index_at_589_nm": 3.77, "refractive_index_at_589_nm_by_polarisation": {"at 20° from a": 2.68, "along b": 4.04, "at 44° from c": 4.38}, "birefringence_at_long_wavelengths": 0.754, "birefringence_at_589_nm": 1.694, "abbe_number": null, "onset_of_direct_absorption_at_1_per_μm_eV": 2.08, "onset_above_band_gap_eV": 0.37, "onset_of_direct_absorption_at_10_per_μm_eV": 2.26, "direct_absorption_at_589_nm_per_μm": 2.2, "efficiency_of_an_ideal_solar_cell_0.5_μm_thick_by_direct_absorption_percent": 16.4}, "structure": {"cell": {"a": 8.044, "b": 3.63, "c": 9.027, "beta": 113.77}, "sites": [["K", "2e", 0.2335, 0.25, 0.2577], ["Ni", "2e", 0.0901, 0.25, 0.6159], ["Rh", "2e", 0.6777, 0.25, 0.1531], ["S", "2e", 0.1276, 0.25, 0.8686], ["S", "2e", 0.5237, 0.25, 0.8667], ["S", "2e", 0.7885, 0.25, 0.4511]], "relaxed_in": "r²SCAN", "starting_structure": "a calculated one from the Alexandria database"}, "ground_state": {"method": "r²SCAN", "program": "dft", "energy_above_hull_meV_per_atom": 49, "magnetic_order": "antiferromagnetic"}, "notes_on_the_results": {"notes": ["Every transition is moved up by 1.40 eV, which makes the least direct gap 2.08 eV, as in HSE06. The band gap in HSE06 is 1.71 eV, and without phonons nothing is absorbed between the two.", "The transition across r²SCAN's least direct gap, at a point near k = (0.41, 0, −0.24), is weak: its Kane energy 2|p|²/m is 0.03 eV, as a mean over polarisations. No transition at that point up to 3.0 eV higher has a mean Kane energy of 1 eV.", "Some polarisation reaches 1 per μm at 2.08 eV, and at 2.17 eV all of them do, a spread of 0.09 eV. The first polarisation lies along b and the last at 14° from a, 90° apart.", "Up to 9 eV, the mean ε₂, smoothed by 0.1 eV, has peaks of 7.3 at 2.6 eV, 12 at 3.8 eV and 5.2 at 7.9 eV.", "Light of 589 nm lies above the direct gap, so the index there is the real part of a complex one, which we haven't tested and which can change fast with the wavelength. The mean index rises by 0.1265 from 656 to 486 nm, for an Abbe number of 22.0, which doesn't count, since the crystal absorbs at or near those wavelengths.", "Sunlight (AM1.5G) offers 22.2 mA/cm² above the band gap of 1.71 eV, of which a film 500 nm thick on a mirror, with no reflection at its front, absorbs 12.8 by direct transitions. With only the radiative loss of a perfect absorber with that gap, a film's efficiency would be 16.4%. With so indirect a gap a real film also absorbs with a phonon's help, as silicon does, and could be far more efficient. That is as uncertain as the absorption near the edge.", "The shift exceeds the gap that it corrects, so the strength of the absorption near the edge is uncertain. Where that absorption is strong, the index is uncertain too, even at long wavelengths. In a magnet one shift for all transitions is crude, and those within an ion's own shell, which colour many such crystals, are missing."]}, "run_times": {"this_property": ["HSE06 single point with band energies (12 atoms, 48 k-points, bands at 6 k-points, spin-polarised): 91 s on 16 vCPUs (Intel Xeon).", "r²SCAN single point with independent-particle optics (12 atoms, 168 k-points, 84-point k-mesh for the optics, 129 bands, k·p interpolation between the k-points, spin-polarised): 2.1 min on 16 vCPUs (Intel Xeon).", "r²SCAN single point with independent-particle optics (12 atoms, 168 k-points, 1 k-point for the optics, 38 empty bands, spin-polarised): 1.8 min on 16 vCPUs (Intel Xeon).", "Together these used 87 vCPU-minutes."]}}